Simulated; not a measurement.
{"formula": "Mg2MnSbO6", "space_group": "P1", "property": "band gap and magnetic moments under pressure", "method": {"name": "r²SCAN+U (U = 1.7 eV on Mn), from cells of slightly less and more volume with the shape and atoms relaxed, at 0 K", "program": "dft", "known_error": "In our tests of r²SCAN on nine mostly stiff crystals without moments, the gap's dE/d ln V was on average 1.0 eV from the measured one and its dE/dP 7 meV per GPa, though a soft crystal's error per GPa can be many times that, and those tests say nothing of a magnet's slopes."}, "notes": ["The slopes leave out spin–orbit coupling, which can change them.", "The remaining notes are on the crystal's structure and ground state.", "In our tests on oxides, the gap in r²SCAN with a U missed measured ones by 0.5 eV on average, and was about as often too wide as too narrow.", "r²SCAN+U can choose the wrong magnetic order, or give one to a crystal that really has none."], "caution": "The crystal's structure or ground state is in some doubt; see the notes after the results.", "values": {"gap_slope_with_pressure_meV_per_GPa": -7.9, "gap_slope_with_log_volume_eV": 1.3, "least_direct_gap_slope_with_log_volume_eV": 1.25, "log_moment_slope_with_log_volume": 0.25, "hydrostatic_bulk_modulus_GPa": 165}, "structure": {"cell": {"a": 5.055, "b": 5.168, "c": 5.387, "alpha": 62.7, "beta": 89.8, "gamma": 61.85}, "sites": [["Mg", "1a", 0, 0, 0], ["Mg", "1a", 0.489, 0.0121, 0.4915], ["Mn", "1a", 0.2791, 0.4364, 0.8679], ["Sb", "1a", 0.7853, 0.427, 0.3775], ["O", "1a", 0.0717, 0.2542, 0.1622], ["O", "1a", 0.1757, 0.2538, 0.6681], ["O", "1a", 0.4016, 0.5271, 0.1578], ["O", "1a", 0.5609, 0.5343, 0.6638], ["O", "1a", 0.6958, 0.8909, 0.1874], ["O", "1a", 0.8801, 0.9565, 0.654]], "relaxed_in": "r²SCAN+U (U = 1.7 eV on Mn)", "starting_structure": "a calculated one from the Alexandria database"}, "ground_state": {"method": "r²SCAN+U", "program": "dft", "energy_above_hull_meV_per_atom": 30, "band_gap_eV": 1.48, "band_gap_with_spin_orbit_eV": 1.48, "magnetic_order": "antiferromagnetic"}, "notes_on_the_results": {"notes": ["With 2% less and more volume (steps of 0.02 in ln V), and the shape and atoms relaxed, in the same magnetic order, the pressure changes by +3.48 and −3.13 GPa, which is a bulk modulus of 165 GPa. Each 1% of volume changes a by 0.25%, b by 0.33% and c by 0.27%, and the angles too.", "The r²SCAN+U gap changes by −27 meV when squeezed and by +26 meV when stretched, so dE/d ln V is 1.30 eV and dE/dP is −7.9 meV per GPa.", "The least direct gap changes by −26 meV when squeezed and by +24 meV when stretched, so its dE/d ln V is 1.25 eV and its dE/dP is −7.6 meV per GPa.", "The integral of the spin density's size, which is 0.43 μB per atom, changes by −0.48% when squeezed and by +0.50% when stretched, so d ln m/d ln V is 0.25.", "The remaining notes are on the crystal's structure and ground state.", "Learned potentials relaxed some other structures of this formula and put them higher, and DFT didn't calculate them, so one may still be lower."]}, "run_times": {"this_property": ["r²SCAN+U relaxation in a fixed cell, 9 runs (20 atoms, 196 k-points, spin-polarised): from 62 s (4 steps) to 96 s (6 steps) on 16 vCPUs (AMD EPYC), summing to 12 min.", "r²SCAN+U single point with band energies, 3 runs (20 atoms, 196 k-points, bands at 91 k-points, spin-polarised): 41 to 54 s each on 16 vCPUs (AMD EPYC), summing to 2.3 min.", "Together these used 3.8 vCPU-hours."]}}